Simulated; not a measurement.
{"formula": "Be", "space_group": "P6_3/mmc", "property": "the elastic constants, and the bulk, shear and Young's moduli, in a hybrid", "method": {"name": "small strains in a hybrid, starting from the crystal as relaxed in r²SCANh", "program": "dft", "run_in": "r²SCANh", "as_run": ["The DFT code strained the relaxed crystal in r²SCANh. Its stresses are corrected for a coarse k-mesh by runs of r²SCAN. r²SCAN has next to no gap there, so that correction is rough. With unscreened exchange a metal's shear constants may be further off."], "in_general": "The crystal is strained slightly along each independent direction, in the hybrid that relaxed it and its own magnetic order. Each cell's atoms are relaxed on a coarse k-mesh, and r²SCAN's change of stress on a fine one corrects for that, except in a magnetic or correlated insulator, or where a strain nearly closes r²SCAN's gap. The moduli are Hill's means at 0 K. The DFT code relaxes the crystal and each strained cell's atoms, and gives the stresses. Our own scripts combine them and fit the constants."}, "caution": "Some of these results are doubtful; see the notes after them.", "values": {"bulk_modulus_in_GPa": 125, "shear_modulus_in_GPa": 166, "Young's_modulus_in_GPa": 346}, "structure": {"cell": {"a": 2.265, "c": 3.557}, "sites": [["Be", "2c", "1/3", "2/3", 0.25]], "relaxed_in": "r²SCANh", "starting_structure": "a measured one from the Crystallography Open Database"}, "notes_on_the_results": {"notes": ["The DFT code strained the relaxed crystal in r²SCANh. Its stresses are corrected for a coarse k-mesh by runs of r²SCAN. r²SCAN has next to no gap there, so that correction is rough. With unscreened exchange a metal's shear constants may be further off.", "Elastic constants in GPa (atoms relaxed under strains of about 2%, x along a and y in the plane of a and b): C₁₁ = 320, C₁₂ = 34.9, C₁₃ = 2.3, C₃₃ = 409, C₄₄ = 180.", "A polycrystal, by Hill's mean: bulk modulus 125 GPa, shear modulus 166 GPa, Young's modulus 346 GPa, Poisson's ratio 0.04.", "With 4,332 k-points on the coarse mesh in place of 3,179, the bulk and shear moduli are 125 and 170 GPa, and single strains' stiffnesses move by up to 6%.", "Held at the hybrid's lattice and not its own, and with its atoms relaxed, r²SCAN gives a bulk modulus of 125 GPa and a shear modulus of 167 GPa."], "on_the_method": {"caveats": ["With 4,332 k-points on the coarse mesh in place of 3,179, the bulk and shear moduli are 125 and 170 GPa, and single strains' stiffnesses move by up to 6%."]}}, "run_times": {"this_calculation": ["r²SCAN relaxation in a fixed cell for the elastic constants, 5 runs (2 atoms, 29,808 k-points): from 2 s (1 step) to 18 s (3 steps) on 16 vCPUs (AMD EPYC), summing to 49 s.", "r²SCANh relaxation in a fixed cell for the elastic constants, 4 runs (2 atoms, 3,179 k-points): from 27 s (1 step) to 5.8 min (3 steps) on 16 vCPUs (AMD EPYC), summing to 12 min.", "r²SCAN single point for the elastic constants, 10 runs (2 atoms): from 1 s (3,179 k-points) to 6 s (4,332 k-points) on 4 vCPUs, summing to 32 s.", "r²SCAN single point for the elastic constants, 2 runs (2 atoms, 29,808 k-points): 4 to 5 s each on 16 vCPUs (AMD EPYC).", "r²SCANh single point for the elastic constants, 4 runs (2 atoms, 4,332 k-points): 20 to 62 s each on 16 vCPUs (AMD EPYC), summing to 2.7 min.", "Together these used 4.2 vCPU-hours."]}}